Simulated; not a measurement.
{"formula": "CsCd2", "space_group": "Imma", "property": "electric field gradients and quadrupole couplings", "method": {"name": "r²SCAN", "program": "dft", "known_error": "In our tests on 74 crystals, 83 quadrupole couplings of various elements lay typically 10% from the measured ones, and within 25% four times in five, though small ones can be far off."}, "notes": ["The gradients are for atoms at rest. Vzz is the tensor's principal value of largest size. A coupling is the size of eQVzz/h, for the isotope's tabulated quadrupole moment Q (Stone, IAEA, INDC(NDS)-0833, 2021)."], "caution": "Some of these results are doubtful; see the notes after them.", "structure": {"cell": {"a": 5.507, "b": 9.167, "c": 8.825}, "sites": [["Cs", "4e", 0, 0.25, 0.0733], ["Cd", "8h", 0, 0.084, 0.6675]], "relaxed_in": "r²SCAN", "starting_structure": "a calculated one, made by putting other elements into a structure from the Materials Project or the Crystallography Open Database and relaxing it with the learned potential PET-OMat"}, "values": {"sites": {"Cs": {"Vzz_1e21_V_per_m2": -2.2, "asymmetry": 0.25, "Vzz_axis": "along b", "isotope": "133Cs", "quadrupole_coupling_size_MHz": 0.183, "highest_NQR_line_MHz": 0.039}, "Cd": {"Vzz_1e21_V_per_m2": 6.43, "asymmetry": 0.48}}}, "ground_state": {"method": "r²SCAN", "program": "dft", "energy_above_hull_meV_per_atom": 59, "magnetic_order": "none"}, "notes_on_the_results": {"notes": ["At Cd, a coarser mesh of k-points may change the gradient by up to a quarter, or by 0.04 × 10²¹ V/m² where it is small."]}, "run_times": {"this_property": ["r²SCAN single point with electric field gradients, 2 runs (6 atoms): 15 s (864 k-points) and 47 s (2,048 k-points) on 16 vCPUs (Intel Xeon)."]}}